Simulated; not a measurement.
{"formula": "Mg5Hg3", "space_group": "P6_3/mcm", "property": "electric field gradients and quadrupole couplings", "method": {"name": "r²SCAN", "program": "dft", "known_error": "These runs use's own PAW data, which differ from the ground state's."}, "notes": ["The gradients are for atoms at rest. Vzz is the tensor's principal value of largest size. A coupling is the size of eQVzz/h, for the isotope's tabulated quadrupole moment Q (Stone, IAEA, INDC(NDS)-0833, 2021). A site's number counts its element's sites in the structure's order.", "Spin–orbit coupling is left out, which can move the gradients at and beside Hg. In our tests it moved some heavy elements' by next to nothing, and Bi's in Bi₂Se₃ by over half.", "We haven't compared a gradient at Hg with measurement, so the known error doesn't cover it."], "caution": "Some of these results are doubtful; see the notes after them.", "structure": {"cell": {"a": 8.218, "c": 5.898}, "sites": [["Mg", "4d", "1/3", "2/3", 0], ["Mg", "6g", 0.2584, 0, 0.25], ["Hg", "6g", 0.6145, 0, 0.25]], "relaxed_in": "r²SCAN", "starting_structure": "a measured one from the Crystallography Open Database"}, "values": {"sites": {"Mg1": {"Vzz_1e21_V_per_m2": -0.63, "asymmetry": 0.0, "isotope": "25Mg", "quadrupole_coupling_size_MHz": 3.05, "highest_NQR_line_MHz": 0.915}, "Mg2": {"Vzz_1e21_V_per_m2": -1.47, "asymmetry": 0.39, "isotope": "25Mg", "quadrupole_coupling_size_MHz": 7.08, "highest_NQR_line_MHz": 2.07}, "Hg": {"Vzz_1e21_V_per_m2": 13.9, "asymmetry": 0.01, "Vzz_axis": "along c", "isotope": "201Hg", "quadrupole_coupling_size_MHz": 130, "highest_NQR_line_MHz": 65.1}}}, "ground_state": {"method": "r²SCAN", "program": "dft", "energy_above_hull_meV_per_atom": 0, "magnetic_order": "none"}, "notes_on_the_results": {"notes": ["At Mg1 and Mg2, a coarser mesh of k-points may change the gradient by up to a quarter, or by 0.04 × 10²¹ V/m² where it is small.", "The remaining notes are on the crystal's structure and ground state.", "Learned potentials relaxed some other structures of this formula and put them higher, and DFT didn't calculate them, so one may still be lower."]}, "run_times": {"this_property": ["r²SCAN single point with electric field gradients (16 atoms, 704 k-points): 1.7 min on 4 vCPUs (Intel Xeon).", "r²SCAN single point with electric field gradients on a coarser k-mesh as a check (16 atoms, 324 k-points): 35 s on 4 vCPUs (Intel Xeon).", "Together these used 9.0 vCPU-minutes."]}}